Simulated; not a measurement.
{"material": "amorphous Si₉₄Al₆ oxide", "family": "silicate glasses and oxynitrides", "design": {"base": "Si", "second": "Al", "second_percent": 6, "third": null, "third_percent": 0, "fourth": null, "fourth_percent": 0, "nitrogen": 0}, "nominal_atomic_percent": {"Al": 2.02, "O": 66.33, "Si": 31.65}, "method": "The learned potential PET-MAD-S 1.6 cooled 6 melts of about 101 atoms (starting temperature 4400 to 4500 K) at 96 to 99 K/ps, with its pressure corrected to DFT's, to 45% of their starting temperature, and then to 300 K in a few ps. r²SCAN+rVV10 then relaxed each glass's atoms and volume at 0 K. Springs kept the hot anions from pairing. So fast a quench leaves more disorder than a real glass has, and the composition may really crystallise or unmix. VASP then calculated the cells in r²SCAN+rVV10 at one k-point, without spin. A cell counts as relaxed if no force is over 0.15 eV/Å. A learned potential proposes how the ions follow a strain or a field, and directions in which it slides are pinned. That can leave one cell's modulus a fifth too high. The moduli are Voigt's averages, an upper bound. Neighbours are counted within 1.32 times the cation's usual distance to its three nearest anions, and their means are over the cations. The mean bond length averages each kind of bond's median. The formation energy is from the elements' crystals and molecules, whose runs had their own cutoff and k-meshes, with no correction. The electrons' responses are plain r²SCAN's. The spectrum is of independent electrons on a finer mesh, with the empty bands raised by HSE06's shift. Tauc's line is fitted where α is 30,000 to 200,000 per cm, and no gap is given where it ends well below the cells' lowest transitions. The index is at 633 nm, from ε∞ in a finite field, with that spectrum's dispersion.", "check_against_measurements": {"summary": "Against measurements on dense films and bulk glasses of oxides and oxynitrides, this method's mean error, and its root-mean-square error in a change, were: density 1% low and 5% (45 cases); Young's modulus 18% low and 21% (29 cases); index 1% high and 3% (34 cases); dielectric constant κ 3% low and 37% (76 cases); Tauc gap 13% low and 23% (31 cases, and 1 with no value). Over amorphous materials of all sorts, they were 1% high and 2% for 50 bond lengths, and 1% high and 13% for 53 coordination numbers. No formation energy or thermal conductivity was compared.", "properties": {"density": {"bar": "met", "least_change_taken_as_resolved": "12%"}, "Young's modulus": {"bar": "missed, with an error in a change of 21% (23% among films), against a bar of 11% and 64% for predicting no change", "least_change_taken_as_resolved": "26%"}, "refractive index": {"bar": "missed, with an error in a change of 4.1% among films, against a bar of 3.5% and 19% for predicting no change", "least_change_taken_as_resolved": "7%"}, "dielectric constant κ": {"bar": "missed, with an error in a change of 37% (45% among films), against a bar of 15% and 90% for predicting no change", "least_change_taken_as_resolved": "57%"}, "Tauc gap": {"bar": "missed, with an error in a change of 23%, against a bar of 9% and 39% for predicting no change", "least_change_taken_as_resolved": "26%"}, "mean bond length": {"bar": "missed, with an error in a change of 2.7% among films, against a bar of 2% and 22% for predicting no change", "least_change_taken_as_resolved": "4%"}, "mean coordination number": {"bar": "missed, with an error in a change of 13% (15% among films), against a bar of 10% and 69% for predicting no change", "least_change_taken_as_resolved": "17%"}}}, "density_g_per_cm3": {"mean": 2.229, "standard_error": 0.031, "cells": 6}, "youngs_modulus_gpa": {"mean": 72.44, "standard_error": 1.993, "cells": 6}, "refractive_index": {"mean": 1.469, "standard_error": 0.01, "cells": 4}, "static_dielectric_constant": {"mean": 3.977, "standard_error": 0.101, "cells": 4}, "tauc_gap_ev": {"mean": 7.573, "standard_error": 0.036, "cells": 4}, "mean_coordination": {"mean": 4.005, "standard_error": 0.009, "cells": 6}, "mean_bond_length_angstrom": {"mean": 1.627, "standard_error": 0.002, "cells": 6}, "formation_energy_ev_per_atom": {"mean": -2.964, "standard_error": 0.005, "cells": 6}, "reuss_lower_bound_on_youngs_modulus_gpa": 65.985, "neighbours": {"Al": {"O": {"number": 3.917, "median_distance_angstrom": 1.731}}, "O": {"Al": {"number": 0.117, "median_distance_angstrom": 1.731}, "Si": {"number": 1.915, "median_distance_angstrom": 1.62}}, "Si": {"O": {"number": 4.01, "median_distance_angstrom": 1.62}}}, "spectrum": {"note": "Near and below the gap it includes the defect states that so fast a quench leaves.", "photon_energy_ev": [6.6, 7.1, 7.6, 8.1, 8.6, 9.1, 9.6, 10.1, 10.6], "epsilon_2": [0.0, 0.004, 0.025, 0.08, 0.172, 0.349, 0.583, 0.784, 1.118]}, "notes_on_the_results": {"remarks": ["HSE06's highest filled and lowest empty levels at Γ, which may be a defect's, lie 6.92, 6.31, 7.06, 7.04 eV apart in the cells. It puts the six levels on each side of the gap 1.14 eV further apart, on average, than r²SCAN does.", "Tauc's line is fitted to the cells' mean r²SCAN spectrum of independent electrons, raised by that much, where α is 30,000 to 200,000 cm⁻¹. α first reaches 10,000 cm⁻¹ at 7.80 eV and 100,000 cm⁻¹ at 9.20 eV.", "The cells' own indices are 1.491, 1.479, 1.442, 1.462, and those cells' mean density is 2.240 g/cm³."]}, "run_times": ["melt and quench on the learned potential PET-MAD-S 1.6 (with VASP's single points, to correct its pressure), 6 runs (101 atoms): 4,944 to 7,019 s each on 4 vCPUs (AMD EPYC).", "r²SCAN+rVV10 relaxation in VASP, 6 runs (101 atoms): 194 to 413 s each on 16 vCPUs (AMD EPYC, Intel Xeon).", "r²SCAN response to a field in VASP, 4 runs (101 atoms): 1,042 to 2,317 s each on 16 vCPUs (AMD EPYC).", "r²SCAN+rVV10 force constants in VASP, 4 runs (101 atoms): 458 to 808 s each on 16 vCPUs (AMD EPYC, Intel Xeon).", "r²SCAN+rVV10 elastic constants in VASP, 6 runs (101 atoms): 796 to 1,877 s each on 16 vCPUs (AMD EPYC).", "HSE06 levels in VASP, 4 runs (101 atoms): 151 to 207 s each on 16 vCPUs (AMD EPYC).", "r²SCAN optical spectrum in VASP, 4 runs (101 atoms): 514 to 1,076 s each on 16 vCPUs (AMD EPYC).", "r²SCAN response to a field in VASP (again, by damped steps, as the Born charges had missed their sum rule), 3 runs (101 atoms): 1,732 to 3,153 s each on 16 vCPUs (AMD EPYC, Intel Xeon)."]}